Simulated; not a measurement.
{"formula": "GdC2", "space_group": "I4/mmm", "property": "relaxed structure and ground state", "method": {"name": "LDA", "program": "dft", "in_general": "The crystal is relaxed with density functional theory in a plane-wave PAW code, using LDA, the local density approximation, with spin. DFT starts from a learned potential's guess (PET-MAD or PET-OMat) where that lies near the starting structure, and from the starting structure too where the guess goes far. A few collinear magnetic orders are tried wherever a moment survives, and the relaxation keeps the starting symmetry unless such an order lowers it. All this is at 0 K, for perfectly ordered crystals, without zero-point energy, spin–orbit coupling, a Hubbard U or long-range dispersion forces.", "caveats": ["Its PAW files were made for PBE, and in tests two programs' LDA formation energies typically differed by 0.01 eV per atom, and by 0.02 in oxides."]}, "structure": {"cell": {"a": 3.632, "c": 6.169}, "sites": [["Gd", "2a", 0, 0, 0], ["C", "4e", 0, 0, 0.3955]], "relaxed_in": "LDA", "starting_structure": "a calculated one from the Materials Project", "before_relaxation": {"space_group": "I4/mmm", "cell": {"a": 3.723, "c": 6.265}, "sites": [["Gd", "2a", 0, 0, 0], ["C", "4e", 0, 0, 0.3968]]}}, "values": {"volume_Å3_per_atom": 13.56, "density_g_per_cm3": 7.4, "formation_energy_eV_per_atom": -0.185, "band_gap_eV": 0.0, "magnetic_order": "antiferromagnetic", "net_spin_moment_μB_per_formula_unit": 0.0, "largest_atomic_spin_moment_μB": 6.78}, "notes_on_the_results": {"notes": ["Relaxed GdC₂: space group I4/mmm, 3 atoms in the primitive cell, 13.56 Å³ per atom, 7.40 g/cm³", "Neighbours: Gd has 10 C (2 at 2.44 and 8 at 2.65 Å) and 4 Gd at 3.63 Å. C has 1 C at 1.29 Å and 5 Gd (1 at 2.44 and 4 at 2.65 Å).", "Formation energy: −0.185 eV per atom, from hcp Gd (space group P6_3/mmc, antiferromagnetic in LDA, unlike the real metal) and graphite (space group P6_3/mmc).", "Magnetism: antiferromagnetic, with no net moment. Spins are parallel out to 3.63 Å, and opposed in all of the Gd–Gd pairs at 4.01 Å and in none at 5.14 Å. The spins form alternating (001) layers, 3.1 Å apart. The moments within atomic spheres, whose radii are about 0.4 of each atom's shortest bond and so grow with it, are Gd ±6.78 μB.", "This is the lowest state found from seven collinear starts. On the structure relaxed from parallel spins, rougher runs with fewer k-points give the states these energies in meV per Gd, by the share of Gd–Gd pairs that are opposed: this order (none at 3.63 Å, all at 4.01 Å and none at 6.17 Å), −13.9; half at 3.63 Å, half at 4.01 Å and all at 6.17 Å, −9.8; half at 3.63 Å, half at 4.01 Å and none at 6.17 Å, −3.6; none at 3.63 Å, half at 4.01 Å and all at 6.17 Å, −2.2; parallel, 0; all at 3.63 Å, half at 4.01 Å and all at 6.17 Å, +2.8. With each relaxed and with the full k-points, this state lies 14.1 meV per Gd below parallel spins. The list leaves out further states, from +3.8 up.", "Band gap (LDA): none, so it is a metal. The density of states at the Fermi level, averaged over about 0.1 eV, is 0.30 per eV per atom."]}, "run_times": {"this_calculation": ["LDA single point, 11 runs (spin-polarised): from 3 s (3 atoms, 200 k-points) to 13 s (6 atoms, 2,744 k-points) on 4 vCPUs (AMD EPYC), summing to 71 s.", "LDA relaxation (3 atoms, 864 k-points, spin-polarised, 5 steps): 6 s on 4 vCPUs (AMD EPYC).", "LDA relaxation, 2 runs (spin-polarised): 6 s (3 atoms, 5,488 k-points, 4 steps) and 7 s (6 atoms, 2,744 k-points, 5 steps) on 16 vCPUs (AMD EPYC).", "LDA single point with band energies (6 atoms, 2,744 k-points, bands at 260 k-points, spin-polarised): 8 s on 16 vCPUs (AMD EPYC).", "Together these used 11 vCPU-minutes."]}}